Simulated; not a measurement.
{"subject": "Diffusion of Si in place of Hf, with one Hf vacancy, at charge -4, along the (111) twin boundary of HfO2 (monoclinic)", "series": ["Vacancies, alone or with a guest, diffusing along the (111) twin boundary of HfO2 (monoclinic), in which the moving element or its charge changes", "Diffusion of Si in place of Hf, with one Hf vacancy, at charge -4, along grain boundaries of HfO2 (monoclinic), in which the boundary changes"], "method": "Plane-wave PAW r²SCAN, at a cutoff of 540 eV, with no spin–orbit coupling, zero-point energy, tunnelling or entropy. The periodic cell has 396 sites and one defect, 12.4 Å from its images. Its size is fixed, as are the atoms at its second boundary, 16.5 Å away on one side and 14.7 Å on the other side. The perfect crystal's cell has 240 sites, and meshes that are about as dense. A learned potential proposed the defect's forms and the hops between them, some of several atoms at once, within about 4.5 Å of the boundary. An optimiser of ours then relaxed on r²SCAN's forces the forms that might be lowest, and the forms and saddles of the lowest routes, aiming at 0.03 eV/Å, on 2 k-points and with a Gaussian smearing of 0.01 eV. Those runs had no spin. For some lesser hop it found only a path that stays under the route's top, and no saddle. Hops in which atoms pass from site to site in a ring round the cell were left out. Each relaxed hop was traced from end to end, in steps that move no atom by more than about 0.7 Å, so a short one may have no points but its ends and its top. No frequencies were calculated. Each energy is a single point on 2 k-points, with a search for lower electronic states, extrapolated from a smearing of 0.01 eV. In the hybrids that search is the program's lighter one. The other methods are such single points on r²SCAN's deciding structures, on 2 k-points, scaled to their own volume of HfO2: HSE06 (510 eV, lengths × 1), DD-PBE0 (510 eV, lengths × 1.001) and PBEsol (510 eV, lengths × 0.9974). Lengths, charges and moments are r²SCAN's. DD-PBE0 is a dielectric-dependent hybrid, whose share of exact exchange, 0.22, is one over r²SCAN's electronic permittivity of the host. The cell's charge is fixed, on a uniform background, with no correction for its images. Levels are means over the k-points, counted from the perfect crystal's valence edge. One with little share near the defect is the host's. The cell's charge bends the bands, and so shifts them by tenths of an eV or more. A route is a chain of hops that carries Si on without end, at least partly along the named direction, and its migration barrier is its highest point over that defect's lowest form. A guest and its vacancy or extra atom travel together, within about half the cell's width, so routes on which they part are left out. Of the host's atoms only Hf was sent from site to site, so forms and routes with antisites weren't sought, though any that turned up count. They could raise or lower the barrier. Each migration barrier counts from the lowest state in its own cell, so where the boundary binds the mover it can have a higher one than the crystal and still carry more.", "known_errors": "In random cases with a gap, a second search, twice as hard and on another potential, changed the easiest direction's value by 0.14 eV on average (10% of the mean value), and by over 0.1 eV in 2 of 12, and the other direction's by 0.05 eV on average (3% of the mean value), and by over 0.1 eV in 1 of 10. In tests, mostly of metals' grain boundaries, a new search in a cell of about twice the area changed the easiest direction's value by 0.15 eV on average (8% of the mean value), and by over 0.1 eV in 7 of 12, and the other direction's by 0.13 eV on average (6% of the mean value), and by over 0.1 eV in 3 of 11. One ordered boundary or interface at 0 K isn't a real one, which is more disordered and has many routes.", "lab_check": "This sort missed its lab check, of migration barriers in oxides. The mean error of r²SCAN was 2.69 eV for 6 measured activation energies, none in HfO₂ (75% of their size, with all of ours too low). Differences between movers in one oxide were off by 2.33 eV, or 166% of their measured size. A measured one can include the cost of forming the defect, which a migration barrier doesn't.", "clean_boundary": {"method": "r²SCAN", "crystal": "monoclinic", "disorientation_deg": 114.03, "energy_J_m2": 1.051, "excess_volume_A": 0.11, "work_of_separation_J_m2": 1.89, "roomiest_hole_radius_A": 2.18, "roomiest_hole_radius_in_the_bulk_A": 2.03, "repeat_in_coincidence_cells": 1, "found_by": "A search of 1,242 trials on interatomic potentials, ranked by the learned PET-MAD, varied the grains' slide, the boundary's number of atoms and its repeat, at the crystal's composition. r²SCAN relaxed the lowest candidates, and this is the lowest of those that ended soundly, or the simplest that ties with it.", "electron's_potential_in_the_upper_grain_over_the_lower_eV": -0.22}, "gap_of_the_perfect_crystal_eV": {"r²SCAN": 4.59, "HSE06": 5.68, "DD-PBE0": 6.15, "PBEsol": 4.0}, "doubts": ["Some of these results are doubtful; see the notes after them."], "in_the_perfect_crystal": [{"defect": "Si in place of Hf, with one Hf vacancy", "searched": {"PET-MAD": {"starts": 73, "forms": 87, "paths": 106}, "r²SCAN": {"forms": 32, "paths": 24}}, "forms": [{"form": "A", "Si": {"neighbours_A": {"O": [1.58, 1.58, 1.66, 1.72]}, "next_atom_beyond_those_A": 2.84, "Voronoi_volume_A3": 7.7, "from_the_nearest_Hf_site_A": 1.87, "Bader_charge_e": 3.32}, "emptiest_Hf_site_before_it_was_emptied": {"neighbours_A": {"O": [2.04, 2.05, 2.14, 2.14, 2.16, 2.24, 2.25]}, "next_atom_beyond_those_A": 3.31, "Voronoi_volume_A3": 9.2}, "nearest_atom_to_that_site_now_A": 1.95, "Si_to_that_A": 1.95, "levels": {"r²SCAN": {"highest_filled": {"eV": 0.16, "share_near_the_defect": 0.57}, "lowest_empty": {"eV": 4.64, "share_near_the_defect": 0.02}}, "HSE06": {"highest_filled": {"eV": 0.18, "share_near_the_defect": 0.56}, "lowest_empty": {"eV": 5.74, "share_near_the_defect": 0.01}}}, "over_the_lowest_form_eV": {"r²SCAN": 0.0}}, {"form": "B", "Si": {"neighbours_A": {"O": [1.64, 1.67, 1.84, 1.84, 1.9]}, "next_atom_beyond_those_A": 2.65, "Voronoi_volume_A3": 6.8, "from_the_nearest_Hf_site_A": 0.46, "Bader_charge_e": 3.28}, "emptiest_Hf_site_before_it_was_emptied": {"neighbours_A": {"O": [2.04, 2.05, 2.14, 2.14, 2.16, 2.24, 2.25]}, "next_atom_beyond_those_A": 3.31, "Voronoi_volume_A3": 9.2}, "nearest_atom_to_that_site_now_A": 2.13, "Si_to_that_A": 4.02, "levels": {"r²SCAN": {"highest_filled": {"eV": 0.61, "share_near_the_defect": 0.85}, "lowest_empty": {"eV": 4.63, "share_near_the_defect": 0.03}}}, "over_the_lowest_form_eV": {"r²SCAN": 1.43}}, {"form": "C", "Si": {"neighbours_A": {"O": [1.66, 1.7, 1.81, 1.84, 1.85]}, "next_atom_beyond_those_A": 3.01, "Voronoi_volume_A3": 7.2, "from_the_nearest_Hf_site_A": 1.29, "Bader_charge_e": 3.29}, "emptiest_Hf_site_before_it_was_emptied": {"neighbours_A": {"O": [2.04, 2.05, 2.14, 2.14, 2.16, 2.24, 2.25]}, "next_atom_beyond_those_A": 3.31, "Voronoi_volume_A3": 9.2}, "nearest_atom_to_that_site_now_A": 2.16, "Si_to_that_A": 2.52, "levels": {"r²SCAN": {"highest_filled": {"eV": 0.35, "share_near_the_defect": 0.7}, "lowest_empty": {"eV": 4.62, "share_near_the_defect": 0.02}}}, "over_the_lowest_form_eV": {"r²SCAN": 1.56}}, {"form": "D", "Si": {"neighbours_A": {"O": [1.66, 1.67, 1.82, 1.82, 1.89]}, "next_atom_beyond_those_A": 2.75, "Voronoi_volume_A3": 6.9, "from_the_nearest_Hf_site_A": 0.5, "Bader_charge_e": 3.29}, "emptiest_Hf_site_before_it_was_emptied": {"neighbours_A": {"O": [2.04, 2.05, 2.14, 2.14, 2.16, 2.24, 2.25]}, "next_atom_beyond_those_A": 3.31, "Voronoi_volume_A3": 9.2}, "nearest_atom_to_that_site_now_A": 2.07, "Si_to_that_A": 3.79, "levels": {"r²SCAN": {"highest_filled": {"eV": 0.55, "share_near_the_defect": 0.79}, "lowest_empty": {"eV": 4.64, "share_near_the_defect": 0.03}}}, "over_the_lowest_form_eV": {"r²SCAN": 2.37}}, {"form": "E", "Si": {"neighbours_A": {"O": [1.68, 1.73, 1.78, 1.81, 1.9]}, "next_atom_beyond_those_A": 2.74, "Voronoi_volume_A3": 7.1, "from_the_nearest_Hf_site_A": 0.44, "Bader_charge_e": 3.29}, "emptiest_Hf_site_before_it_was_emptied": {"neighbours_A": {"O": [2.04, 2.05, 2.14, 2.14, 2.16, 2.24, 2.25]}, "next_atom_beyond_those_A": 3.31, "Voronoi_volume_A3": 9.2}, "nearest_atom_to_that_site_now_A": 2.07, "Si_to_that_A": 3.42, "levels": {"r²SCAN": {"highest_filled": {"eV": 0.33, "share_near_the_defect": 0.83}, "lowest_empty": {"eV": 4.63, "share_near_the_defect": 0.03}}}, "over_the_lowest_form_eV": {"r²SCAN": 2.54}}], "main_hops": [{"hop": 1, "between_forms": ["C", "E"], "atoms_that_move_A": [["Si", 1.1]], "Si_at_the_top": {"neighbours_A": {"O": [1.65, 1.72, 1.75, 1.8]}, "next_atom_beyond_those_A": 2.24, "Voronoi_volume_A3": 7.7, "Bader_charge_e": 3.24}, "levels": {"r²SCAN": {"highest_filled": {"eV": 0.25, "share_near_the_defect": 0.61}, "lowest_empty": {"eV": 4.63, "share_near_the_defect": 0.03}}}, "top_over_its_two_ends_eV": {"r²SCAN": [1.11, 0.13]}, "top_over_the_lowest_form_eV": {"r²SCAN": 2.67}}, {"hop": 2, "between_forms": ["one that isn't listed", "one that isn't listed"], "atoms_that_move_A": [["Hf", 1.68], ["Si", 0.82]], "Si_at_the_top": {"neighbours_A": {"O": [1.65, 1.76, 1.79, 1.81, 1.84]}, "next_atom_beyond_those_A": 2.68, "Voronoi_volume_A3": 6.8, "Bader_charge_e": 3.29}, "levels": {"r²SCAN": {"highest_filled": {"eV": 0.12, "share_near_the_defect": 0.61}, "lowest_empty": {"eV": 4.65, "share_near_the_defect": 0.05}}, "HSE06": {"highest_filled": {"eV": 0.09, "share_near_the_defect": 0.56}, "lowest_empty": {"eV": 5.75, "share_near_the_defect": 0.05}}}, "top_over_the_lowest_form_eV": {"r²SCAN": 3.16}}, {"hop": 3, "between_forms": ["D", "B"], "atoms_that_move_A": [["Hf", 2.46]], "Hf_at_the_top": {"neighbours_A": {"O": [1.9, 2.0, 2.02]}, "next_atom_beyond_those_A": 2.41, "Voronoi_volume_A3": 11.5, "Bader_charge_e": 2.72}, "levels": {"r²SCAN": {"highest_filled": {"eV": 0.5, "share_near_the_defect": 0.78}, "lowest_empty": {"eV": 4.64, "share_near_the_defect": 0.02}}, "HSE06": {"highest_filled": {"eV": 0.5, "share_near_the_defect": 0.78}, "lowest_empty": {"eV": 5.74, "share_near_the_defect": 0.02}}}, "top_over_its_two_ends_eV": {"r²SCAN": [0.84, 1.78]}, "top_over_the_lowest_form_eV": {"r²SCAN": 3.21}}], "lowest_route_in_any_direction": {"hops_in_a_repeat": 14, "repeat_A": 5.29, "highest_hop": 3, "migration_barrier_eV": {"r²SCAN": 3.21, "HSE06": 3.36, "DD-PBE0": 3.32, "PBEsol": 3.08}}}], "at_the_boundary": [{"defect": "Si in place of Hf, with one Hf vacancy", "searched": {"PET-MAD": {"starts": 292, "forms": 416, "paths": 136}, "r²SCAN": {"forms": 42, "paths": 18}}, "forms": [{"form": "A", "Si": {"height_A": 1.49, "neighbours_A": {"O": [1.64, 1.65, 1.65, 1.66]}, "next_atom_beyond_those_A": 2.88, "Voronoi_volume_A3": 7.7, "from_the_nearest_Hf_site_A": 1.61, "Bader_charge_e": 3.3}, "emptiest_Hf_site_before_it_was_emptied": {"height_A": 1.57, "neighbours_A": {"O": [1.97, 2.1, 2.16, 2.18, 2.19, 2.28, 2.45]}, "next_atom_beyond_those_A": 3.34, "Voronoi_volume_A3": 9.7}, "nearest_atom_to_that_site_now_A": 1.96, "Si_to_that_A": 3.01, "levels": {"r²SCAN": {"highest_filled": {"eV": 0.81, "share_near_the_defect": 0.21}, "lowest_empty": {"eV": 4.56, "share_near_the_defect": 0.0}}, "HSE06": {"highest_filled": {"eV": 0.82, "share_near_the_defect": 0.21}, "lowest_empty": {"eV": 5.66, "share_near_the_defect": 0.0}}}, "over_the_lowest_form_eV": {"r²SCAN": 0.0}}, {"form": "B", "Si": {"height_A": 1.13, "neighbours_A": {"O": [1.59, 1.65, 1.66, 1.69]}, "next_atom_beyond_those_A": 2.85, "Voronoi_volume_A3": 7.4, "from_the_nearest_Hf_site_A": 0.85, "Bader_charge_e": 3.3}, "emptiest_Hf_site_before_it_was_emptied": {"height_A": 1.04, "neighbours_A": {"O": [2.06, 2.08, 2.13, 2.14, 2.15, 2.22, 2.35]}, "next_atom_beyond_those_A": 3.25, "Voronoi_volume_A3": 9.5}, "nearest_atom_to_that_site_now_A": 1.87, "Si_to_that_A": 3.79, "host_atoms_well_off_their_sites": 1, "levels": {"r²SCAN": {"highest_filled": {"eV": 0.59, "share_near_the_defect": 0.68}, "lowest_empty": {"eV": 4.6, "share_near_the_defect": 0.0}}}, "over_the_lowest_form_eV": {"r²SCAN": 2.52}}, {"form": "C", "Si": {"height_A": 1.09, "neighbours_A": {"O": [1.63, 1.65, 1.67, 1.71]}, "next_atom_beyond_those_A": 2.84, "Voronoi_volume_A3": 7.5, "from_the_nearest_Hf_site_A": 0.76, "Bader_charge_e": 3.29}, "emptiest_Hf_site_before_it_was_emptied": {"height_A": 1.88, "neighbours_A": {"O": [2.04, 2.05, 2.14, 2.15, 2.16, 2.22, 2.22]}, "next_atom_beyond_those_A": 3.25, "Voronoi_volume_A3": 9.2}, "nearest_atom_to_that_site_now_A": 2.08, "Si_to_that_A": 3.51, "levels": {"r²SCAN": {"highest_filled": {"eV": 0.84, "share_near_the_defect": 0.48}, "lowest_empty": {"eV": 4.57, "share_near_the_defect": 0.0}}}, "over_the_lowest_form_eV": {"r²SCAN": 2.59}}, {"form": "D", "Si": {"height_A": 1.02, "neighbours_A": {"O": [1.59, 1.63, 1.66, 1.7]}, "next_atom_beyond_those_A": 2.66, "Voronoi_volume_A3": 7.8, "from_the_nearest_Hf_site_A": 2.11, "Bader_charge_e": 3.3}, "emptiest_Hf_site_before_it_was_emptied": {"height_A": 1.88, "neighbours_A": {"O": [2.04, 2.05, 2.14, 2.15, 2.16, 2.22, 2.22]}, "next_atom_beyond_those_A": 3.25, "Voronoi_volume_A3": 9.2}, "nearest_atom_to_that_site_now_A": 2.06, "Si_to_that_A": 2.14, "levels": {"r²SCAN": {"highest_filled": {"eV": 0.99, "share_near_the_defect": 0.01}, "lowest_empty": {"eV": 4.57, "share_near_the_defect": 0.0}}}, "over_the_lowest_form_eV": {"r²SCAN": 2.69}}, {"form": "E", "Si": {"height_A": 1.02, "neighbours_A": {"O": [1.62, 1.62, 1.65, 1.68]}, "next_atom_beyond_those_A": 2.73, "Voronoi_volume_A3": 7.4, "from_the_nearest_Hf_site_A": 1.14, "Bader_charge_e": 3.31}, "emptiest_Hf_site_before_it_was_emptied": {"height_A": 1.04, "neighbours_A": {"O": [2.06, 2.08, 2.13, 2.14, 2.15, 2.22, 2.35]}, "next_atom_beyond_those_A": 3.25, "Voronoi_volume_A3": 9.5}, "nearest_atom_to_that_site_now_A": 1.96, "Si_to_that_A": 3.99, "host_atoms_well_off_their_sites": 3, "levels": {"r²SCAN": {"highest_filled": {"eV": 0.76, "share_near_the_defect": 0.74}, "lowest_empty": {"eV": 4.6, "share_near_the_defect": 0.0}}}, "over_the_lowest_form_eV": {"r²SCAN": 3.89}}], "main_hops": [{"hop": 1, "between_forms": ["C", "D"], "atoms_that_move_A": [["Si", 1.49]], "Si_at_the_top": {"height_A": 1.09, "neighbours_A": {"O": [1.57, 1.6, 1.62]}, "next_atom_beyond_those_A": 2.45, "Voronoi_volume_A3": 8.9, "Bader_charge_e": 3.22}, "levels": {"r²SCAN": {"highest_filled": {"eV": 0.88, "share_near_the_defect": 0.38}, "lowest_empty": {"eV": 4.57, "share_near_the_defect": 0.0}}}, "top_over_its_two_ends_eV": {"r²SCAN": [1.82, 1.72]}, "top_over_the_lowest_form_eV": {"r²SCAN": 4.41}}, {"hop": 2, "between_forms": ["B", "E"], "atoms_that_move_A": [["Hf", 2.06], ["O", 1.05]], "Hf_at_the_top": {"height_A": 1.4, "neighbours_A": {"O": [1.96, 2.01, 2.07, 2.08, 2.2]}, "next_atom_beyond_those_A": 2.76, "Voronoi_volume_A3": 10.8, "Bader_charge_e": 2.65}, "levels": {"r²SCAN": {"highest_filled": {"eV": 0.7, "share_near_the_defect": 0.48}, "lowest_empty": {"eV": 4.59, "share_near_the_defect": 0.01}}, "HSE06": {"highest_filled": {"eV": 0.74, "share_near_the_defect": 0.46}, "lowest_empty": {"eV": 5.69, "share_near_the_defect": 0.01}}}, "top_over_its_two_ends_eV": {"r²SCAN": [2.25, 0.87]}, "top_over_the_lowest_form_eV": {"r²SCAN": 4.77}}], "lowest_route_along_[1-10]": {"hops_in_a_repeat": 24, "repeat_A": {"[1-10]": 3.08, "normal to [1-10]": 6.74}, "highest_hop": 2, "migration_barrier_eV": {"r²SCAN": 4.77, "HSE06": 4.86, "DD-PBE0": 4.82, "PBEsol": 4.62}}, "lowest_route_along_the_normal_to_[1-10]": {"hops_in_a_repeat": 24, "repeat_A": {"[1-10]": 3.08, "normal to [1-10]": 6.74}, "highest_hop": 2, "migration_barrier_eV": {"r²SCAN": 4.77, "HSE06": 4.86, "DD-PBE0": 4.82, "PBEsol": 4.62}}}], "result": {"in the perfect crystal": {"migration_barrier_eV": {"r²SCAN": 3.21, "HSE06": 3.36, "DD-PBE0": 3.32, "PBEsol": 3.08}}, "along [1-10]": {"migration_barrier_eV": {"r²SCAN": 4.77, "HSE06": 4.86, "DD-PBE0": 4.82, "PBEsol": 4.62}}, "along the normal to [1-10]": {"migration_barrier_eV": {"r²SCAN": 4.77, "HSE06": 4.86, "DD-PBE0": 4.82, "PBEsol": 4.62}}, "easiest_direction_less_the_perfect_crystal_eV": {"r²SCAN": 1.56, "HSE06": 1.51, "DD-PBE0": 1.5, "PBEsol": 1.55}, "agreement": "The methods agree on the sign. In r²SCAN, HSE06, DD-PBE0 and PBEsol the migration barrier is higher along the boundary. They span 0.06 eV, or 4% of the largest. A charged cell gives no segregation energy, so this doesn't say whether the boundary carries more or less than the crystal. A barrier can be higher only because the defect is bound.", "log10_rates": {"about": "The common logarithm of (kT/h) exp(−E/kT), per second, with that migration barrier as E. The prefactor is assumed, and entropies and correlation are left out, so it may be off by a few powers of ten. It's for a defect that is already there.", "at_400_C": {"easiest direction": {"r²SCAN": -22.6, "HSE06": -23.2, "DD-PBE0": -22.9, "PBEsol": -21.4, "spread": 1.8}, "perfect crystal": {"r²SCAN": -10.9, "HSE06": -12.0, "DD-PBE0": -11.7, "PBEsol": -9.9, "spread": 2.1}}, "at_1000_C": {"easiest direction": {"r²SCAN": -5.5, "HSE06": -5.8, "DD-PBE0": -5.7, "PBEsol": -4.9, "spread": 0.9}, "perfect crystal": {"r²SCAN": 0.7, "HSE06": 0.1, "DD-PBE0": 0.3, "PBEsol": 1.2, "spread": 1.1}}}}, "structures": {"of": "Si in place of Hf, with one Hf vacancy, at the boundary, relaxed in r²SCAN", "cell_A": [[11.4836, 6.7397, 0.0], [-10.3562, 6.7397, 0.0], [0.2605, 3.8348, 31.2499]], "boundary_at_z_A": 15.62, "symbols": "O O O O O O O O O O O O O O O O O O O O O O O O O O O O O O Hf Hf Hf Hf Hf Hf Hf Hf Hf Hf Hf Hf Hf Hf Hf Hf Hf Hf Hf Hf Hf Hf Hf Hf O O O O O O O O O O O O O O O O O O O O O O O O O O O O O O O O O O O O O O O O O O O O O O O O O O O O O O O O O O O O O O O O O O O O O O O O O O O O O O O O O O O O O O O O O O O O O O O O O O O O O O O O O O O O O O O O O O O O O O O O O O O O O O O O O O O O O O O O O O O O O O O O O O O O O O O O O O O O O O O O O O O O O O O O O O O O O O O O O O O O O O O O O O O O O O O O O O O O O O O O O O O O O O O O O O O O O O O O O O O O O O O O O O O O O O O O O O Hf Hf Hf Hf Hf Hf Hf Hf Hf Hf Hf Hf Hf Hf Hf Hf Hf Hf Hf Hf Hf Hf Hf Hf Hf Hf Hf Hf Hf Hf Hf Hf Hf Hf Hf Hf Hf Hf Hf Hf Hf Hf Hf Hf Hf Hf Hf Hf Hf Hf Hf Hf Hf Hf Hf Hf Hf Hf Hf Hf Hf Hf Hf Hf Hf Hf Hf Hf Hf Hf Hf Hf Hf Hf Hf Hf Hf Hf Hf Hf Hf Hf Hf Hf Hf Hf Hf Hf Hf Hf Hf Hf Hf Hf Hf Hf Hf Hf Hf Hf Hf Hf Hf Hf Hf Hf Si", "lowest_form_A": [[-1.6, 3.82, 0.24], [0.1, 6.03, 0.84], [3.37, 4.89, 0.87], [-1.16, 10.01, 29.4], [-0.01, 6.81, 29.51], [4.21, 7.61, 29.58], [2.08, 9.32, 29.64], [4.9, 5.2, 30.26], [2.14, 6.07, 30.63], [7.23, 4.02, 30.65], [-4.68, 10.56, 0.24], [-2.97, 12.77, 0.84], [0.3, 11.63, 0.87], [-4.24, 16.74, 29.4], [-3.08, 13.55, 29.51], [1.14, 14.35, 29.58], [-1.0, 16.06, 29.64], [1.83, 11.94, 30.26], [-0.93, 12.81, 30.63], [4.15, 10.76, 30.65], [2.6, 10.56, 0.24], [4.31, 12.77, 0.84], [7.58, 11.63, 0.87], [3.04, 16.74, 29.4], [4.2, 13.55, 29.51], [8.42, 14.35, 29.58], [6.28, 16.06, 29.64], [9.11, 11.94, 30.26], [6.35, 12.81, 30.63], [11.43, 10.76, 30.65], [3.79, 2.83, 0.18], [-0.14, 2.33, 0.31], [2.02, 6.42, 0.31], [-1.9, 5.86, 0.51], [5.4, 6.16, 28.51], [1.6, 5.6, 28.62], [0.35, 8.75, 28.68], [4.1, 9.41, 28.82], [0.71, 9.57, 0.18], [-3.21, 9.07, 0.31], [-1.05, 13.16, 0.31], [-4.97, 12.6, 0.51], [2.32, 12.9, 28.51], [-1.48, 12.34, 28.62], [-2.73, 15.49, 28.68], [1.02, 16.15, 28.82], [7.99, 9.57, 0.18], [4.07, 9.07, 0.31], [6.23, 13.16, 0.31], [2.31, 12.6, 0.51], [9.6, 12.9, 28.51], [5.8, 12.34, 28.62], [4.55, 15.49, 28.68], [8.3, 16.15, 28.82], [5.38, 1.52, 1.31], [0.87, 0.89, 1.56], [0.5, 3.41, 1.9], [3.24, 2.65, 2.22], [-1.85, 5.15, 2.5], [2.0, 6.08, 2.65], [2.87, 0.47, 3.66], [6.74, 1.57, 3.86], [1.67, 3.89, 4.08], [4.51, 3.21, 4.32], [3.94, 5.67, 4.8], [-0.45, 4.96, 5.02], [1.74, 7.34, 5.28], [1.43, 1.62, 5.45], [-0.82, 2.77, 6.48], [3.06, 3.8, 6.66], [-2.01, 6.17, 6.9], [0.83, 5.48, 7.14], [3.36, 1.21, 7.62], [3.12, 7.25, 7.85], [1.13, 2.87, 8.09], [5.01, 3.91, 8.27], [2.76, 5.06, 9.29], [-0.62, 6.07, 9.47], [4.64, 1.73, 9.74], [-2.84, 7.76, 9.96], [-0.31, 3.47, 10.44], [2.53, 2.82, 10.71], [4.7, 5.15, 10.94], [1.32, 6.17, 11.1], [-0.9, 7.32, 12.09], [6.05, 1.55, 12.24], [0.93, 4.0, 12.58], [3.68, 3.27, 12.94], [3.2, 5.73, 13.36], [-1.19, 5.12, 13.45], [0.76, 1.77, 13.95], [1.0, 7.44, 13.86], [5.79, 2.84, 14.52], [4.52, 6.52, 15.39], [2.3, 4.26, 15.6], [-0.46, 5.32, 15.75], [-0.7, 7.96, 16.35], [0.42, 3.03, 16.6], [4.68, 3.76, 16.57], [2.53, 7.66, 16.38], [5.18, 6.11, 18.02], [0.99, 4.95, 18.02], [6.06, 2.51, 18.4], [2.75, 3.12, 18.22], [0.59, 7.54, 18.96], [-2.17, 8.16, 19.24], [2.92, 6.01, 19.6], [6.31, 4.76, 19.77], [1.24, 3.74, 20.71], [4.58, 2.69, 20.86], [-0.64, 7.02, 21.12], [3.87, 7.76, 21.46], [4.34, 5.24, 21.87], [1.48, 5.95, 22.1], [6.53, 3.51, 22.37], [-0.42, 9.25, 22.53], [1.83, 8.11, 23.55], [5.25, 7.04, 23.75], [3.0, 4.68, 23.96], [0.17, 5.4, 24.2], [-2.38, 9.66, 24.68], [5.13, 3.6, 24.92], [-0.12, 7.97, 25.16], [3.27, 6.94, 25.34], [5.47, 5.8, 26.35], [1.62, 4.69, 26.6], [3.59, 9.16, 26.82], [0.79, 9.78, 27.03], [1.42, 7.34, 27.53], [-1.5, 8.07, 27.66], [3.52, 5.58, 27.97], [6.93, 4.7, 28.1], [2.31, 8.25, 1.32], [-2.21, 7.63, 1.56], [-2.57, 10.15, 1.9], [0.16, 9.39, 2.22], [-4.92, 11.89, 2.5], [-1.08, 12.82, 2.64], [-0.21, 7.21, 3.66], [3.67, 8.31, 3.86], [-1.41, 10.63, 4.08], [1.44, 9.95, 4.32], [0.86, 12.4, 4.8], [-3.53, 11.7, 5.02], [-1.34, 14.08, 5.28], [-1.65, 8.36, 5.45], [-3.9, 9.52, 6.48], [-0.02, 10.53, 6.66], [-5.1, 12.91, 6.91], [-2.25, 12.22, 7.14], [0.28, 7.94, 7.62], [0.05, 13.98, 7.85], [-1.95, 9.61, 8.09], [1.93, 10.64, 8.26], [-0.32, 11.79, 9.29], [-3.72, 12.8, 9.47], [1.57, 8.45, 9.74], [-5.9, 14.51, 9.95], [-3.42, 10.22, 10.45], [-0.58, 9.51, 10.65], [1.65, 11.86, 10.88], [-1.77, 12.95, 11.08], [-3.98, 14.09, 12.08], [2.98, 8.22, 12.23], [-2.14, 10.78, 12.53], [0.61, 10.02, 12.8], [0.2, 12.56, 13.15], [-4.3, 11.92, 13.48], [-2.24, 8.54, 13.87], [-2.07, 14.12, 13.83], [2.75, 9.67, 14.45], [1.41, 13.06, 15.27], [-0.75, 11.17, 15.32], [-3.46, 12.11, 15.74], [-3.76, 14.79, 16.32], [-2.8, 9.7, 16.42], [1.4, 10.53, 16.46], [-0.82, 13.87, 16.43], [1.75, 12.53, 17.99], [-2.08, 11.74, 18.07], [2.85, 9.27, 18.39], [-0.02, 10.04, 18.5], [-2.51, 14.3, 18.99], [-5.33, 15.02, 19.27], [-0.25, 12.71, 19.42], [3.25, 11.54, 19.74], [-1.85, 10.39, 20.73], [1.54, 9.33, 20.92], [-3.71, 13.77, 21.12], [0.57, 14.41, 21.39], [1.2, 11.95, 21.8], [-1.63, 12.64, 22.09], [3.45, 10.33, 22.35], [-3.51, 15.98, 22.54], [-1.25, 14.83, 23.55], [2.16, 13.78, 23.71], [-0.07, 11.42, 23.96], [-2.89, 12.14, 24.22], [-5.47, 16.4, 24.67], [2.06, 10.35, 24.92], [-3.2, 14.72, 25.17], [0.19, 13.67, 25.34], [2.39, 12.54, 26.35], [-1.45, 11.43, 26.6], [0.52, 15.9, 26.81], [-2.28, 16.52, 27.03], [-1.65, 14.08, 27.53], [-4.57, 14.82, 27.66], [0.45, 12.32, 27.97], [3.86, 11.44, 28.1], [9.59, 8.26, 1.31], [5.07, 7.63, 1.56], [4.71, 10.15, 1.9], [7.44, 9.39, 2.22], [2.36, 11.89, 2.5], [6.2, 12.82, 2.64], [7.07, 7.21, 3.66], [10.95, 8.3, 3.86], [5.87, 10.63, 4.08], [8.72, 9.95, 4.31], [8.15, 12.41, 4.8], [3.75, 11.7, 5.01], [5.95, 14.08, 5.28], [5.63, 8.36, 5.45], [3.38, 9.52, 6.48], [7.26, 10.53, 6.66], [2.19, 12.91, 6.9], [5.04, 12.23, 7.14], [7.55, 7.94, 7.63], [7.33, 13.99, 7.85], [5.34, 9.63, 8.09], [9.22, 10.64, 8.26], [6.97, 11.8, 9.29], [3.57, 12.83, 9.45], [8.85, 8.46, 9.74], [1.34, 14.49, 9.97], [3.87, 10.22, 10.45], [6.74, 9.54, 10.68], [8.94, 11.83, 10.87], [5.53, 12.94, 11.06], [3.28, 14.1, 12.07], [10.24, 8.33, 12.3], [5.19, 10.78, 12.53], [7.9, 10.03, 12.89], [7.58, 12.55, 13.16], [3.07, 11.92, 13.43], [5.02, 8.55, 13.88], [5.24, 14.01, 13.72], [9.98, 9.56, 14.68], [8.72, 13.24, 15.32], [6.53, 11.28, 15.36], [3.8, 12.12, 15.77], [4.05, 14.91, 15.98], [4.49, 9.73, 16.44], [8.65, 10.54, 16.52], [6.84, 14.02, 16.63], [9.01, 12.64, 17.94], [5.13, 11.81, 18.07], [9.98, 9.36, 18.43], [7.18, 10.0, 18.48], [4.85, 14.35, 19.01], [1.96, 14.98, 19.45], [7.08, 12.63, 19.47], [10.53, 11.57, 19.68], [5.44, 10.44, 20.75], [8.78, 9.38, 20.91], [3.58, 13.75, 21.13], [7.98, 14.42, 21.38], [8.52, 11.96, 21.85], [5.68, 12.67, 22.1], [10.74, 10.28, 22.32], [3.75, 15.98, 22.5], [6.03, 14.84, 23.54], [9.44, 13.8, 23.71], [7.22, 11.43, 23.96], [4.4, 12.15, 24.22], [1.82, 16.41, 24.66], [9.34, 10.34, 24.92], [4.08, 14.72, 25.15], [7.47, 13.68, 25.33], [9.67, 12.54, 26.34], [5.83, 11.42, 26.6], [7.8, 15.9, 26.82], [4.99, 16.52, 27.03], [5.62, 14.07, 27.52], [2.71, 14.82, 27.66], [7.73, 12.33, 27.97], [11.14, 11.44, 28.1], [0.14, 5.13, 3.0], [3.52, 4.63, 3.09], [1.37, 1.92, 3.23], [4.77, 1.44, 3.33], [3.73, 7.42, 5.83], [-0.15, 6.91, 5.92], [4.94, 4.22, 6.06], [1.08, 3.73, 6.15], [3.11, 2.96, 8.68], [6.51, 2.46, 8.76], [1.27, 6.5, 8.89], [4.66, 6.01, 8.98], [-0.58, 5.24, 11.46], [2.82, 4.75, 11.65], [0.64, 2.03, 11.73], [4.04, 1.56, 11.84], [3.02, 7.61, 14.31], [-0.9, 7.0, 14.47], [4.34, 4.37, 14.62], [0.28, 3.78, 14.59], [4.48, 7.87, 17.2], [1.01, 8.64, 17.31], [6.36, 4.5, 17.55], [1.02, 5.82, 19.98], [4.8, 6.29, 20.09], [-0.35, 8.99, 20.21], [6.59, 2.7, 20.38], [4.53, 3.48, 22.82], [1.15, 3.98, 22.91], [3.35, 6.66, 23.07], [-0.06, 7.16, 23.13], [5.18, 7.92, 25.66], [1.78, 8.38, 25.74], [-0.26, 4.37, 25.89], [3.58, 4.82, 25.99], [-2.93, 11.87, 3.0], [0.44, 11.37, 3.08], [-1.7, 8.66, 3.23], [1.69, 8.18, 3.33], [0.65, 14.15, 5.83], [-3.23, 13.65, 5.92], [1.87, 10.96, 6.06], [-2.0, 10.47, 6.14], [0.03, 9.68, 8.65], [3.45, 9.2, 8.75], [-1.82, 13.25, 8.9], [1.59, 12.75, 8.97], [-3.67, 12.01, 11.5], [-0.27, 11.5, 11.54], [-2.4, 8.8, 11.71], [0.97, 8.28, 11.82], [-0.06, 14.22, 14.41], [-3.96, 13.78, 14.52], [1.27, 11.13, 14.43], [-2.64, 10.62, 14.62], [-2.0, 15.27, 17.32], [-0.14, 11.93, 17.3], [3.24, 11.19, 17.53], [-2.16, 12.53, 19.99], [1.65, 13.03, 20.01], [-3.46, 15.73, 20.23], [3.53, 9.46, 20.36], [1.48, 10.23, 22.84], [-1.92, 10.7, 22.93], [0.25, 13.37, 23.05], [-3.14, 13.88, 23.15], [2.09, 14.66, 25.65], [-1.3, 15.11, 25.75], [-3.35, 11.11, 25.9], [0.5, 11.56, 25.99], [4.35, 11.87, 3.0], [7.72, 11.37, 3.08], [5.58, 8.66, 3.23], [8.97, 8.18, 3.33], [7.93, 14.16, 5.83], [4.06, 13.65, 5.92], [9.15, 10.96, 6.06], [5.28, 10.48, 6.14], [7.32, 9.7, 8.66], [10.72, 9.19, 8.74], [5.47, 13.26, 8.89], [8.87, 12.75, 8.97], [3.64, 12.01, 11.47], [7.02, 11.5, 11.56], [4.88, 8.8, 11.72], [8.27, 8.29, 11.84], [7.2, 14.31, 14.25], [3.3, 13.79, 14.56], [8.49, 11.15, 14.49], [4.6, 10.64, 14.61], [8.8, 14.67, 17.22], [5.4, 15.36, 17.31], [7.05, 11.73, 17.41], [10.45, 11.14, 17.56], [5.11, 12.56, 20.01], [8.98, 12.98, 20.12], [3.75, 15.67, 20.21], [10.8, 9.42, 20.33], [8.76, 10.2, 22.84], [5.36, 10.71, 22.93], [7.54, 13.39, 23.08], [4.14, 13.89, 23.15], [9.38, 14.66, 25.65], [5.98, 15.12, 25.74], [3.93, 11.11, 25.9], [7.78, 11.55, 26.0], [1.78, 3.82, 17.11]], "top_of_the_easiest_route_A": [[-1.6, 3.82, 0.24], [0.1, 6.03, 0.84], [3.37, 4.89, 0.87], [-1.16, 10.01, 29.4], [-0.01, 6.81, 29.51], [4.21, 7.61, 29.58], [2.08, 9.32, 29.64], [4.9, 5.2, 30.26], [2.14, 6.07, 30.63], [7.23, 4.02, 30.65], [-4.68, 10.56, 0.24], [-2.97, 12.77, 0.84], [0.3, 11.63, 0.87], [-4.24, 16.74, 29.4], [-3.08, 13.55, 29.51], [1.14, 14.35, 29.58], [-1.0, 16.06, 29.64], [1.83, 11.94, 30.26], [-0.93, 12.81, 30.63], [4.15, 10.76, 30.65], [2.6, 10.56, 0.24], [4.31, 12.77, 0.84], [7.58, 11.63, 0.87], [3.04, 16.74, 29.4], [4.2, 13.55, 29.51], [8.42, 14.35, 29.58], [6.28, 16.06, 29.64], [9.11, 11.94, 30.26], [6.35, 12.81, 30.63], [11.43, 10.76, 30.65], [3.79, 2.83, 0.18], [-0.14, 2.33, 0.31], [2.02, 6.42, 0.31], [-1.9, 5.86, 0.51], [5.4, 6.16, 28.51], [1.6, 5.6, 28.62], [0.35, 8.75, 28.68], [4.1, 9.41, 28.82], [0.71, 9.57, 0.18], [-3.21, 9.07, 0.31], [-1.05, 13.16, 0.31], [-4.97, 12.6, 0.51], [2.32, 12.9, 28.51], [-1.48, 12.34, 28.62], [-2.73, 15.49, 28.68], [1.02, 16.15, 28.82], [7.99, 9.57, 0.18], [4.07, 9.07, 0.31], [6.23, 13.16, 0.31], [2.31, 12.6, 0.51], [9.6, 12.9, 28.51], [5.8, 12.34, 28.62], [4.55, 15.49, 28.68], [8.3, 16.15, 28.82], [5.38, 1.51, 1.32], [0.87, 0.89, 1.56], [0.5, 3.41, 1.9], [3.24, 2.65, 2.22], [-1.85, 5.15, 2.5], [2.0, 6.07, 2.64], [2.87, 0.47, 3.66], [6.75, 1.57, 3.87], [1.67, 3.89, 4.08], [4.52, 3.21, 4.32], [3.95, 5.66, 4.8], [-0.45, 4.96, 5.02], [1.74, 7.33, 5.28], [1.44, 1.62, 5.45], [-0.81, 2.77, 6.49], [3.07, 3.82, 6.67], [-2.02, 6.17, 6.93], [0.82, 5.47, 7.17], [3.38, 1.22, 7.61], [3.12, 7.22, 7.84], [1.16, 2.86, 8.08], [5.03, 3.91, 8.28], [2.78, 5.06, 9.32], [-0.64, 6.1, 9.51], [4.65, 1.76, 9.75], [-2.88, 7.75, 10.03], [-0.29, 3.48, 10.42], [2.54, 2.82, 10.7], [4.73, 5.15, 10.93], [1.32, 6.19, 11.12], [-0.96, 7.35, 12.17], [6.04, 1.59, 12.39], [0.96, 4.01, 12.56], [3.7, 3.25, 12.91], [3.39, 5.76, 13.33], [-1.16, 5.13, 13.47], [0.82, 1.74, 13.86], [1.01, 7.3, 13.82], [5.08, 2.39, 15.13], [4.72, 6.63, 15.36], [2.32, 4.31, 15.36], [-0.4, 5.32, 15.76], [-0.69, 7.97, 16.32], [0.22, 2.89, 16.48], [4.49, 4.13, 16.71], [2.28, 6.96, 16.48], [5.32, 6.35, 17.88], [0.94, 4.89, 18.14], [5.98, 2.5, 18.31], [2.95, 3.13, 18.3], [0.65, 7.52, 18.94], [-2.23, 8.15, 19.21], [2.97, 5.82, 19.3], [6.25, 4.78, 19.67], [1.27, 3.66, 20.73], [4.59, 2.65, 20.86], [-0.64, 7.03, 21.1], [3.59, 7.64, 21.32], [4.32, 5.25, 21.82], [1.46, 5.9, 22.07], [6.53, 3.52, 22.32], [-0.44, 9.24, 22.53], [1.81, 8.08, 23.55], [5.22, 7.09, 23.7], [3.01, 4.72, 23.95], [0.19, 5.41, 24.21], [-2.4, 9.66, 24.66], [5.12, 3.61, 24.91], [-0.14, 7.97, 25.16], [3.27, 6.95, 25.34], [5.47, 5.8, 26.34], [1.62, 4.7, 26.6], [3.59, 9.16, 26.81], [0.78, 9.78, 27.03], [1.42, 7.33, 27.53], [-1.5, 8.08, 27.66], [3.52, 5.58, 27.97], [6.93, 4.7, 28.1], [2.31, 8.25, 1.32], [-2.21, 7.63, 1.56], [-2.57, 10.15, 1.9], [0.16, 9.38, 2.22], [-4.92, 11.89, 2.5], [-1.08, 12.81, 2.64], [-0.21, 7.21, 3.66], [3.67, 8.3, 3.86], [-1.41, 10.62, 4.08], [1.44, 9.94, 4.31], [0.86, 12.39, 4.8], [-3.53, 11.69, 5.01], [-1.33, 14.08, 5.28], [-1.65, 8.35, 5.46], [-3.9, 9.51, 6.49], [-0.02, 10.52, 6.66], [-5.08, 12.91, 6.9], [-2.25, 12.2, 7.13], [0.28, 7.93, 7.63], [0.07, 13.97, 7.83], [-1.94, 9.6, 8.11], [1.92, 10.63, 8.23], [-0.33, 11.78, 9.28], [-3.69, 12.82, 9.5], [1.56, 8.44, 9.74], [-5.92, 14.5, 9.95], [-3.4, 10.23, 10.49], [-0.54, 9.51, 10.71], [1.65, 11.83, 10.81], [-1.74, 12.96, 11.09], [-3.97, 14.12, 12.22], [2.9, 8.29, 12.31], [-1.98, 10.79, 12.54], [0.68, 10.02, 12.93], [0.27, 12.56, 13.21], [-4.25, 11.29, 13.35], [-2.36, 8.6, 13.96], [-1.99, 14.0, 13.77], [2.34, 9.3, 15.15], [1.49, 13.25, 15.36], [-0.66, 11.3, 15.41], [-3.62, 11.9, 15.65], [-3.42, 14.59, 16.25], [-2.79, 9.67, 16.39], [1.43, 10.7, 16.67], [-0.41, 14.05, 16.65], [1.7, 12.74, 18.06], [-2.1, 11.83, 18.04], [2.73, 9.31, 18.38], [-0.14, 9.91, 18.4], [-2.42, 14.29, 19.09], [-5.28, 15.06, 19.5], [-0.22, 12.48, 19.58], [3.21, 11.56, 19.91], [-1.88, 10.36, 20.7], [1.49, 9.39, 20.88], [-3.72, 13.71, 21.16], [0.7, 14.41, 21.39], [1.26, 11.96, 21.9], [-1.6, 12.63, 22.1], [3.46, 10.19, 22.37], [-3.52, 15.98, 22.54], [-1.25, 14.83, 23.55], [2.16, 13.82, 23.71], [-0.09, 11.42, 23.98], [-2.92, 12.12, 24.2], [-5.44, 16.42, 24.68], [2.06, 10.33, 24.92], [-3.2, 14.69, 25.17], [0.2, 13.67, 25.34], [2.39, 12.54, 26.34], [-1.46, 11.43, 26.6], [0.52, 15.9, 26.82], [-2.3, 16.52, 27.03], [-1.64, 14.08, 27.54], [-4.58, 14.82, 27.66], [0.45, 12.32, 27.97], [3.86, 11.44, 28.1], [9.59, 8.25, 1.32], [5.07, 7.63, 1.56], [4.71, 10.15, 1.9], [7.44, 9.39, 2.22], [2.36, 11.89, 2.5], [6.2, 12.81, 2.65], [7.07, 7.21, 3.66], [10.95, 8.3, 3.86], [5.88, 10.62, 4.08], [8.73, 9.95, 4.32], [8.15, 12.4, 4.81], [3.76, 11.69, 5.01], [5.96, 14.08, 5.28], [5.64, 8.36, 5.45], [3.39, 9.5, 6.47], [7.27, 10.52, 6.66], [2.21, 12.9, 6.88], [5.06, 12.23, 7.13], [7.56, 7.93, 7.61], [7.35, 14.0, 7.88], [5.34, 9.62, 8.1], [9.22, 10.64, 8.27], [6.96, 11.78, 9.29], [3.59, 12.81, 9.43], [8.9, 8.43, 9.69], [1.38, 14.5, 9.95], [3.73, 10.18, 10.4], [6.85, 9.51, 10.69], [8.93, 11.77, 10.92], [5.58, 13.0, 11.03], [3.33, 14.09, 12.04], [10.26, 8.35, 12.24], [5.15, 10.81, 12.27], [7.62, 9.72, 13.17], [7.55, 12.43, 13.22], [2.8, 11.9, 13.25], [4.8, 8.64, 13.77], [5.24, 13.89, 13.7], [9.96, 9.56, 14.53], [8.74, 13.2, 15.34], [6.73, 11.07, 15.52], [3.58, 11.88, 15.52], [3.66, 14.6, 16.23], [4.7, 8.88, 16.65], [8.82, 10.46, 16.58], [6.83, 13.86, 16.73], [9.07, 12.61, 17.96], [5.09, 11.54, 17.99], [10.13, 9.33, 18.52], [7.29, 9.95, 18.52], [4.84, 14.26, 18.86], [2.0, 14.96, 19.23], [7.05, 12.57, 19.46], [10.54, 11.57, 19.76], [5.45, 10.49, 20.76], [8.83, 9.38, 20.95], [3.57, 13.83, 21.08], [7.97, 14.42, 21.36], [8.51, 11.96, 21.85], [5.65, 12.7, 22.07], [10.76, 10.29, 22.38], [3.8, 16.0, 22.57], [6.04, 14.85, 23.54], [9.43, 13.8, 23.71], [7.2, 11.44, 23.96], [4.36, 12.15, 24.18], [1.84, 16.41, 24.68], [9.34, 10.34, 24.93], [4.09, 14.7, 25.16], [7.46, 13.68, 25.33], [9.67, 12.54, 26.34], [5.82, 11.45, 26.6], [7.8, 15.9, 26.81], [4.99, 16.53, 27.03], [5.63, 14.08, 27.53], [2.71, 14.81, 27.66], [7.73, 12.32, 27.97], [11.14, 11.44, 28.1], [0.15, 5.13, 3.0], [3.52, 4.63, 3.09], [1.38, 1.92, 3.22], [4.78, 1.44, 3.33], [3.73, 7.4, 5.83], [-0.15, 6.9, 5.94], [4.96, 4.22, 6.06], [1.09, 3.73, 6.15], [3.13, 2.98, 8.68], [6.53, 2.46, 8.78], [1.27, 6.5, 8.92], [4.68, 6.01, 8.99], [-0.58, 5.23, 11.48], [2.85, 4.77, 11.67], [0.71, 2.05, 11.7], [4.06, 1.57, 11.82], [3.05, 7.58, 14.38], [-0.88, 7.0, 14.47], [4.47, 4.36, 14.55], [0.41, 3.81, 14.62], [1.16, 8.6, 17.2], [2.71, 5.1, 17.26], [6.45, 4.42, 17.48], [0.95, 5.81, 20.0], [4.76, 6.37, 20.06], [-0.35, 8.95, 20.17], [6.57, 2.68, 20.32], [4.54, 3.5, 22.82], [1.18, 3.96, 22.93], [3.34, 6.66, 23.04], [-0.08, 7.15, 23.13], [5.17, 7.93, 25.65], [1.77, 8.37, 25.75], [-0.26, 4.37, 25.9], [3.58, 4.83, 25.99], [-2.93, 11.86, 2.99], [0.44, 11.37, 3.08], [-1.7, 8.65, 3.23], [1.69, 8.17, 3.33], [0.66, 14.15, 5.82], [-3.23, 13.64, 5.91], [1.87, 10.95, 6.05], [-1.99, 10.45, 6.14], [0.04, 9.68, 8.68], [3.42, 9.17, 8.71], [-1.81, 13.22, 8.86], [1.6, 12.74, 8.95], [-3.65, 11.98, 11.56], [-0.19, 11.49, 11.61], [-2.42, 8.83, 11.78], [0.95, 8.29, 11.86], [-0.02, 14.28, 14.3], [-3.7, 14.97, 14.23], [1.41, 11.13, 14.58], [-2.42, 10.71, 14.65], [1.8, 14.54, 17.12], [-1.81, 15.3, 17.49], [-0.09, 11.79, 17.52], [3.64, 10.55, 16.93], [-2.2, 12.49, 20.03], [1.72, 12.98, 20.12], [-3.49, 15.73, 20.28], [3.51, 9.5, 20.28], [1.48, 10.19, 22.84], [-1.93, 10.68, 22.92], [0.26, 13.37, 23.09], [-3.14, 13.88, 23.16], [2.1, 14.66, 25.65], [-1.3, 15.11, 25.75], [-3.35, 11.11, 25.9], [0.5, 11.55, 26.0], [4.35, 11.87, 3.0], [7.73, 11.37, 3.09], [5.58, 8.66, 3.23], [8.98, 8.18, 3.33], [7.94, 14.15, 5.84], [4.06, 13.65, 5.92], [9.16, 10.96, 6.07], [5.29, 10.47, 6.15], [7.33, 9.68, 8.65], [10.75, 9.19, 8.74], [5.48, 13.27, 8.87], [8.87, 12.74, 9.02], [3.64, 11.99, 11.43], [6.92, 11.5, 11.57], [4.76, 8.86, 11.7], [8.34, 8.21, 11.7], [7.16, 14.21, 14.31], [3.38, 13.56, 14.36], [8.54, 11.1, 14.56], [8.81, 14.59, 17.2], [5.36, 15.42, 17.11], [7.08, 11.67, 17.4], [10.56, 11.14, 17.56], [5.05, 12.53, 19.93], [8.94, 12.96, 20.11], [3.86, 15.71, 20.07], [10.83, 9.44, 20.42], [8.75, 10.21, 22.85], [5.33, 10.73, 22.9], [7.52, 13.39, 23.07], [4.14, 13.92, 23.11], [9.37, 14.66, 25.65], [5.97, 15.12, 25.74], [3.94, 11.12, 25.89], [7.78, 11.56, 25.99], [5.34, 7.42, 16.67]]}, "notes_on_the_results": {"doubts": ["For Si in place of Hf, with one Hf vacancy, at the boundary: the two grains differ in potential, which draws its charge to one side, and which a real boundary's space charge would partly screen."]}, "run_times": ["search for forms and paths on the learned potential PET-MAD, 3 runs (239 to 395 atoms): 47 to 31,270 s each on 16 vCPUs (AMD EPYC 9755).", "r²SCAN relaxations of forms, paths and saddles in the DFT code, 97 runs (239 to 395 atoms): 10 to 427 s each on one H100.", "search for forms and paths on the learned potential PET-MAD, 16 runs (239 to 395 atoms): 3 to 16,962 s each on 8 vCPUs (AMD EPYC, AMD EPYC 9755, Intel Xeon).", "r²SCAN single point, with a search for lower electronic states, in the DFT code, 17 runs (239 to 396 atoms): 27 to 74 s each on one H100.", "HSE06 stresses of the perfect crystal, for its lattice, in the DFT code (12 atoms): 42 s on 16 vCPUs (AMD EPYC).", "HSE06 single point, with a search for lower electronic states, in the DFT code, 6 runs (239 to 396 atoms): 85 to 254 s each on one H100.", "r²SCAN electronic permittivity of the perfect crystal (12 atoms): 29 s on 16 vCPUs (AMD EPYC).", "DD-PBE0 stresses of the perfect crystal, for its lattice, in the DFT code (12 atoms): 34 s on 16 vCPUs (AMD EPYC).", "DD-PBE0 single point, with a search for lower electronic states, in the DFT code, 6 runs (239 to 396 atoms): 97 to 304 s each on one H100.", "PBEsol stresses of the perfect crystal, for its lattice, in the DFT code (12 atoms): 10 s on 16 vCPUs (AMD EPYC).", "PBEsol single point, with a search for lower electronic states, in the DFT code, 6 runs (239 to 396 atoms): 16 to 37 s each on one H100.", "r²SCAN band edges of the perfect crystal (12 atoms): 5 s on 16 vCPUs (AMD EPYC).", "HSE06 band edges of the perfect crystal (12 atoms): 14 s on 16 vCPUs (AMD EPYC).", "DD-PBE0 band edges of the perfect crystal (12 atoms): 16 s on 16 vCPUs (AMD EPYC).", "PBEsol band edges of the perfect crystal (12 atoms): 4 s on 16 vCPUs (AMD EPYC).", "r²SCAN relaxations of forms, paths and saddles in the DFT code, 41 runs (239 atoms): 140 to 3,315 s each on 16 vCPUs (AMD EPYC 9755, Intel Xeon 6975P-C, Intel Xeon Platinum 8175M, Intel Xeon Platinum 8259CL, Intel Xeon Platinum 8488C).", "HSE06 single point, with a search for lower electronic states, in the DFT code (240 atoms): 86 s on one H200.", "DD-PBE0 single point, with a search for lower electronic states, in the DFT code (240 atoms): 99 s on one H200.", "PBEsol single point, with a search for lower electronic states, in the DFT code (240 atoms): 21 s on one H200."]}